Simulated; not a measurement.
{"formula": "CaCoO3", "space_group": "P-1", "property": "band gap", "method": {"name": "HSE06, without phonons or spin–orbit coupling", "program": "dft", "known_error": "In our tests on 44 magnetic insulators of 3d metals, HSE06 missed the measured gap, mostly an edge of absorption, by 0.7 eV on average, and was usually too wide."}, "notes": ["Whether the gap is direct is judged in the zone of the magnetic cell, which is twice as large as the crystal's primitive cell and folds its bands.", "Excitations within a partly filled d shell can absorb light far below this gap.", "The remaining notes are on the crystal's structure and ground state.", "r²SCAN+U can choose the wrong magnetic order, or give one to a crystal that really has none."], "values": {"band_gap_eV": 2.81, "gap_type": "indirect", "least_direct_gap_eV": 2.86, "sizes_of_the_largest_moments_within_atomic_spheres_μB": {"Co": 0.97}}, "structure": {"cell": {"a": 4.842, "b": 5.177, "c": 5.26, "alpha": 117.68, "beta": 102.16, "gamma": 90.53}, "sites": [["Ca", "2i", 0.2172, 0.6735, 0.3493], ["Co", "1a", 0, 0, 0], ["Co", "1d", 0.5, 0, 0], ["O", "2i", 0.1986, 0.1097, 0.7969], ["O", "2i", 0.2073, 0.6861, 0.8866], ["O", "2i", 0.3354, 0.1903, 0.3112]], "relaxed_in": "r²SCAN+U (U = 2.3 eV on Co)", "starting_structure": "a calculated one from the Alexandria database"}, "ground_state": {"method": "r²SCAN+U", "program": "dft", "energy_above_hull_meV_per_atom": 100, "band_gap_eV": 1.69, "magnetic_order": "antiferromagnetic"}, "run_times": {"this_property": ["HSE06 single point with band energies (20 atoms, 32 k-points, bands at 7 k-points, spin-polarised): 1.8 min on 16 vCPUs (AMD EPYC)."]}}